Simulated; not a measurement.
{"formula": "RhRuF6", "space_group": "R-3", "property": "infrared spectrum", "method": {"name": "r²SCAN, from the harmonic vibrations at Γ and the Born charges, with those charges from Berry phases, and with the electronic permittivity in HSE06", "program": "dft", "known_error": "In our tests of r²SCAN on 200 measured infrared and Raman lines of 41 crystals, half of the frequencies were within 1.6% and nine in ten within 7%, soft ones worst, but no intensity was compared with a measurement; none of those tests was on a magnet."}, "notes": ["In our tests HSE06's electronic permittivity was 5% below the measured one in MnO, and 7 to 25% below PBEsol+U's in four oxides.", "By symmetry, the optical modes are 3Ag + 3Eg, seen in Raman spectra alone; and 4Au + 4Eu, seen in infrared spectra alone.", "Only a few kinds of bond are examined in naming a mode's motion, so it may also stretch others.", "The magnetic order has less symmetry than the atoms, and the modes are averaged over its domains, so any splitting that it causes is left out.", "The lines are at their harmonic, transverse frequencies. Stability away from Γ wasn't calculated. Intensities are areas, averaged over directions and for a mole of the formula as it's written. A relative one has the largest as 100, and is null where symmetry forbids the line. Brackets give the direction of the field that is absorbed. Only the main shares of the kinetic energy are given.", "The remaining notes are on the crystal's structure and ground state.", "r²SCAN can choose the wrong magnetic order, or give one to a crystal that really has none."], "caution": "The crystal's structure or ground state is in some doubt; see the notes after the results.", "values": {"infrared_active_lines": 8, "strongest_line_cm-1": 547, "its_intensity_km_per_mol": 1263, "total_intensity_km_per_mol": 2175, "highest_polar_longitudinal_frequency_cm-1": 631, "lines": [{"frequency_cm-1": 163, "symmetry": "Eg", "relative_intensity": null, "raman_active": true, "kinetic_energy": "F 100%"}, {"frequency_cm-1": 209, "symmetry": "Eu (⊥ c)", "relative_intensity": 0, "raman_active": false, "kinetic_energy": "F 93%"}, {"frequency_cm-1": 239, "symmetry": "Au (∥ c)", "relative_intensity": 2, "raman_active": false, "kinetic_energy": "F 81%, Ru 16%"}, {"frequency_cm-1": 245, "symmetry": "Ag", "relative_intensity": null, "raman_active": true, "kinetic_energy": "F 100%"}, {"frequency_cm-1": 254, "symmetry": "Eu (⊥ c)", "relative_intensity": 2, "raman_active": false, "kinetic_energy": "Rh 45%, Ru 38%, F 17%"}, {"frequency_cm-1": 262, "symmetry": "Au (∥ c)", "relative_intensity": 1, "raman_active": false, "kinetic_energy": "Rh 47%, Ru 33%, F 21%"}, {"frequency_cm-1": 317, "symmetry": "Ag", "relative_intensity": null, "raman_active": true, "kinetic_energy": "F 100%"}, {"frequency_cm-1": 339, "symmetry": "Eg", "relative_intensity": null, "raman_active": true, "kinetic_energy": "F 100%"}, {"frequency_cm-1": 440, "symmetry": "Au (∥ c)", "relative_intensity": 0, "raman_active": false, "kinetic_energy": "F 81%"}, {"frequency_cm-1": 451, "symmetry": "Eu (⊥ c)", "relative_intensity": 2, "raman_active": false, "kinetic_energy": "F 77%"}, {"frequency_cm-1": 506, "symmetry": "Eg", "relative_intensity": null, "raman_active": true, "kinetic_energy": "F 100%", "motion": "stretches Rh–F and Ru–F"}, {"frequency_cm-1": 520, "symmetry": "Ag", "relative_intensity": null, "raman_active": true, "kinetic_energy": "F 100%", "motion": "stretches Ru–F and Rh–F"}, {"frequency_cm-1": 540, "symmetry": "Au (∥ c)", "relative_intensity": 65, "raman_active": false, "kinetic_energy": "F 81%", "motion": "stretches Ru–F and Rh–F"}, {"frequency_cm-1": 547, "symmetry": "Eu (⊥ c)", "relative_intensity": 100, "raman_active": false, "kinetic_energy": "F 77%", "motion": "stretches Rh–F and Ru–F"}]}, "structure": {"cell": {"a": 4.935, "c": 13.653}, "sites": [["Rh", "3a", 0, 0, 0], ["Ru", "3b", 0, 0, 0.5], ["F", "18f", 0.0048, 0.3414, 0.2508]], "relaxed_in": "r²SCAN", "starting_structure": "a calculated one from the Open Quantum Materials Database"}, "ground_state": {"method": "r²SCAN", "program": "dft", "energy_above_hull_meV_per_atom": 0, "magnetic_order": "antiferromagnetic", "kind_of_order_is_decided_in_this_method": false}, "notes_on_the_results": {"notes": ["The Born charges, as means over directions and each element's atoms, are 3.29 for Rh, 2.46 for Ru and −0.96 for F. A line's dipole needn't follow from the mean Born charges, since their principal values run from −2.27 to −0.27 for F.", "The remaining notes are on the crystal's structure and ground state.", "The magnetic order is undecided, since the lowest states are too close to rank with confidence.", "Without a U, the gap in r²SCAN of a compound with moments on an open d shell can be several times too narrow.", "The ground state leaves out spin–orbit coupling, which is strong on Ru, and can change or remove the moments, and with them the order and any gap."]}, "run_times": {"this_property": ["r²SCAN finite-difference Γ-point phonons with their ground state (16 atoms, 120 k-points, spin-polarised): 3.0 min on 16 vCPUs (AMD EPYC).", "r²SCAN single point with Berry-phase polarisation, 25 runs (16 atoms, 280 k-points, spin-polarised): 9 s to 1.7 min each on 16 vCPUs, summing to 17 min.", "HSE06 single point (16 atoms, 48 k-points, spin-polarised): 22 s on 16 vCPUs (AMD EPYC).", "HSE06 DFPT permittivity and Born charges with their ground state (16 atoms, 48 k-points, further k-points of its own for the field's response, spin-polarised): 5.0 min on 32 vCPUs (Intel Xeon).", "Together these used 8.1 vCPU-hours."]}}